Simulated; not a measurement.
{"formula": "Y3MgCo8", "space_group": "R3m", "property": "plasma frequency and Fermi velocity", "method": {"name": "r²SCAN", "program": "The DFT code and BoltzTraP2 26.3.1", "known_error": "In our tests on 28 metals, its plasma frequencies missed the measured ones by 13% in the median and were mostly too high, most of all in the magnets Fe and FeSn, at 1.7 and 2.6 times the measured."}, "notes": ["BoltzTraP2 interpolated the bands from 290 irreducible k-points. The sums over the Fermi surface are at 300 K, without spin–orbit coupling. The plasma frequency is Drude's, unscreened. All electrons are taken to have one mean free path λ, which isn't calculated. Correlations that make electrons heavier are left out.", "These are the figures of the magnetic order that is given, and can change much with that order.", "The remaining notes are on the crystal's structure and ground state.", "r²SCAN puts the magnetic metals Cr, Fe and Co too low in energy beside many of their compounds, so one that has been made can seem unstable, most of all where that element is among its competing phases.", "r²SCAN can give a metal moments that are too large, or that the real one lacks, and can choose the wrong order."], "values": {"plasma_frequency_eV": 2.83, "rms_fermi_velocity_1e5_m_per_s": 2.25, "resistivity_times_mean_free_path_1e-16_ohm_m2": 17.0, "lowest_plasma_frequency_eV": 2.27, "highest_plasma_frequency_eV": 3.07, "resistivity_times_mean_free_path_along_best_axis_1e-16_ohm_m2": 14.6, "resistivity_times_mean_free_path_along_worst_axis_1e-16_ohm_m2": 25.5, "spin_polarisation_of_current_percent": 44}, "structure": {"cell": {"a": 5.026, "c": 24.683}, "sites": [["Y", "3a", 0, 0, 0], ["Y", "3a", 0, 0, 0.1285], ["Y", "3a", 0, 0, 0.5075], ["Mg", "3a", 0, 0, 0.629], ["Co", "3a", 0, 0, 0.3118], ["Co", "3a", 0, 0, 0.816], ["Co", "9b", 0.1624, 0.8376, 0.9004], ["Co", "9b", 0.167, 0.833, 0.3968]], "relaxed_in": "r²SCAN", "starting_structure": "a calculated one from the Alexandria database"}, "ground_state": {"method": "r²SCAN", "program": "dft", "energy_above_hull_meV_per_atom": 50, "magnetic_order": "ferromagnetic"}, "notes_on_the_results": {"notes": ["The plasma frequency is 3.07 eV in the ab plane and 2.27 along c, with a root mean square of 2.83.", "The resistivity times λ is 14.6 × 10⁻¹⁶ Ω m² in the ab plane and 25.5 along c, with a harmonic mean of 17.0.", "The mean plasma frequency is 2.40 eV for the majority spin and 1.49 eV for the minority spin, which add in squares. In these sums the two spins have 0.22 and 0.69 states per eV and atom, with root-mean-square velocities of 3.88 and 1.36 × 10⁵ m/s. With one relaxation time, the current's spin polarisation is 44%, in favour of the majority spin."]}, "run_times": {"this_property": ["r²SCAN single point with band energies, 5 runs (12 atoms, 512 k-points, spin-polarised): from 34 s (bands at 58 k-points) to 78 s (bands at 320 k-points) on 16 vCPUs (AMD EPYC), summing to 4.8 min.", "BoltzTraP2, band interpolation and Boltzmann transport, 3 runs (12 atoms, 19 bands): from 6 s (58 irreducible k-points) to 8 s (132 irreducible k-points) on 4 vCPUs (AMD EPYC), summing to 21 s.", "Together these used 77 vCPU-minutes."]}}